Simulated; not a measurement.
{"formula": "Ca2Ru3O8", "space_group": "C2/m", "property": "magnetic ground state among collinear orders", "method": {"name": "r²SCAN", "program": "dft", "known_error": "On insulators without a U in our tests, it told rightly whether a magnet has a net moment or is an antiferromagnet in 124 of 135, missed measured ordered moments by 0.4 μB on average, and gave an order to 9 of 22 that really have none. Its competing phases and elements may have used one too. Put on one zero, their energies agreed within 0.13 meV per atom in nine of ten, but about one magnetic run in fifty ended in another state."}, "notes": ["The moments are spins alone, and a site's is that within a sphere whose radius is about 0.4 of its atom's shortest bond. That holds only a third to three quarters of a 4d or 5d ion's spin.", "A label such as Ru1 counts that element's sites, in the structure's order."], "caution": "Some of these results are doubtful; see the notes after them.", "structure": {"cell": {"a": 11.111, "b": 6.291, "c": 5.067, "beta": 110.21}, "sites": [["Ca", "4i", 0.2776, 0, 0.8402], ["Ru", "2a", 0, 0, 0], ["Ru", "4h", 0, 0.258, 0.5], ["O", "4i", 0.0982, 0, 0.4168], ["O", "4i", 0.4013, 0, 0.5588], ["O", "8j", 0.1086, 0.2183, 0.9]], "relaxed_in": "r²SCAN", "starting_structure": "a calculated one from the Alexandria database"}, "values": {"magnetic_order": "antiferromagnetic", "kind_of_order_is_decided_in_this_method": true, "net_moment_μB_per_formula_unit": 0.0, "site_moments_μB": {"Ru1": [1.18, -1.18], "Ru2": [1.11, -1.11], "O1": [0.09, -0.09], "O3": [0.16, -0.16]}, "list_of_orders": [{"order": "the ground state's order (spins opposed in none of the Ru1–Ru2 pairs at 3.01 Å, all of the Ru2–Ru2 pairs at 3.04 Å and half of the Ru1–Ru2 pairs at 5.47 Å)", "energy_meV_per_magnetic_atom": -63}, {"order": "spins opposed in half of the Ru1–Ru2 pairs at 3.01 Å, all of the Ru2–Ru2 pairs at 3.04 Å and half of the Ru1–Ru2 pairs at 5.47 Å", "energy_meV_per_magnetic_atom": -46}, {"order": "spins opposed in all of the Ru1–Ru2 pairs at 3.01 Å, all of the Ru2–Ru2 pairs at 3.04 Å and half of the Ru1–Ru2 pairs at 5.47 Å", "energy_meV_per_magnetic_atom": -30}, {"order": "parallel spins", "energy_meV_per_magnetic_atom": 0}]}, "ground_state": {"method": "r²SCAN", "program": "dft", "energy_above_hull_meV_per_atom": 35}, "notes_on_the_results": {"notes": ["By their coarse meshes of k-points, the list's energies can be several meV off.", "Spins are parallel out to 3.01 Å, and opposed in all of the Ru2–Ru2 pairs at 3.04 Å and in none at 3.25 Å. The spins form (110) layers 1.4 to 2.6 Å apart, three up and three down.", "This is the lowest state found from 20 collinear starts. The list's distances and energies, per Ru, are from rougher runs with fewer k-points, on one structure close to the final one. With the two compared states relaxed and with the full k-points, this state lies 54 meV per Ru below parallel spins. The list leaves out further states, from −2.2 up. In the list, the state at 0 is a metal.", "Without a U, the gap in r²SCAN of a compound with moments on an open d shell can be several times too narrow.", "The ground state leaves out spin–orbit coupling, which is strong on Ru, and can change or remove the moments, and with them the order and any gap."]}}